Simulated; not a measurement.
{"formula": "Y5Cu2Sn", "space_group": "I4/mcm", "property": "Mössbauer parameters", "of": {"nucleus": "119Sn"}, "method": {"name": "r²SCAN", "program": "dft", "known_error": "These runs use the DFT code's usual PAW data, as the ground state did."}, "notes": ["The parameters are for atoms at rest. Velocities are for the γ ray of 23.87 keV. The splitting has the sign of eQVzz, for the excited level's tabulated quadrupole moment Q of −132 mb (Stone, IAEA, INDC(NDS)-0833, 2021).", "The hyperfine field rests on the calculated magnetic order, leaves out its orbital and dipolar parts, and isn't given as a value. At Sb in Pd₂MnSb it was 15% too large (Phys. Rev. C 13, OSTI 7362589).", "The isomer shift is against CaSnO₃ or SnO₂, from the density at the nucleus by a straight line that is fitted to the measured shifts of 27 sites. How well it ranks similar crystals hasn't been tested.", "Spin–orbit coupling is left out, which can move the gradients at and beside Sn. In our tests it moved some heavy elements' by next to nothing, and Bi's in Bi₂Se₃ by over half.", "The gradients are those of the magnetic state, whose order, uneven filling of the orbitals or slight distortion can give a site a gradient or an asymmetry that the structure's symmetry forbids."], "caution": "The crystal's structure or ground state is in some doubt; see the notes after the results.", "values": {"sites": {"Sn": {"isomer_shift_mm_per_s": 1.7, "quadrupole_splitting_mm_per_s": 0.31, "Vzz_1e21_V_per_m2": -3.78, "asymmetry": 0, "Vzz_axis": "along c (towards a neighbouring Y)", "contact_hyperfine_field_T": null}}}, "structure": {"cell": {"a": 7.874, "c": 13.143}, "sites": [["Y", "4c", 0, 0, 0], ["Y", "16l", 0.1579, 0.6579, 0.1413], ["Cu", "8h", 0.3728, 0.8728, 0], ["Sn", "4a", 0, 0, 0.25]], "relaxed_in": "r²SCAN", "starting_structure": "a calculated one from the Alexandria database"}, "ground_state": {"method": "r²SCAN", "program": "dft", "energy_above_hull_meV_per_atom": 23, "magnetic_order": "antiferromagnetic"}, "notes_on_the_results": {"notes": ["At Sn the calculation gives a contact hyperfine field of zero.", "By Löwdin's projections in the DFT code, Sn's valence shell holds 1.36 s and 3.43 p electrons, of which the p orbital along the axis of Vzz holds 1.16 electrons, and the two across it 1.13 each on average. These counts move charge from anions to cations, so they compare only between sites with like neighbours, and to about 0.03 electron. In our tests an imbalance of under 0.2 electron followed the gradient poorly. In a few test crystals an s electron was worth about +3.6 mm/s of shift, and a p electron −0.4.", "The remaining notes are on the crystal's structure and ground state.", "DFT often gives a metal weak moments that the real one lacks, so this one's may not be real."]}, "run_times": {"this_property": ["r²SCAN single point with electric field gradients (32 atoms, 128 k-points, spin-polarised): 4.9 min on 16 vCPUs (Intel Xeon).", "r²SCAN single point with electric field gradients on a coarser k-mesh as a check (32 atoms, 64 k-points, spin-polarised): 3.2 min on 16 vCPUs (Intel Xeon).", "r²SCAN single point, 2 runs (32 atoms, 128 k-points, spin-polarised): 97 s to 4.0 min each on 16 vCPUs.", "Together these used 3.7 vCPU-hours."]}}